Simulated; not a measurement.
{"formula": "CrTaO4", "space_group": "I4_1md", "property": "relaxed structure and formation energy", "method": {"name": "r²SCAN+U (U = 1 eV on Cr)", "program": "dft", "known_error": "On oxides and halides with a U in our tests, it missed measured formation enthalpies by 0.03 eV per atom and volumes by 1% on average. Its competing phases and elements may have used any of our builds. Put on one zero, their energies agreed within 0.13 meV per atom in nine of ten, but about one magnetic run in fifty ended in another state."}, "notes": ["A learned potential took the relaxation's first steps, and DFT finished it. No distortion of lower symmetry was looked for, except any that an order of spins or orbitals brings, so the crystal may be unstable against one.", "The values with spin–orbit coupling rest on a further run, with no atom moved and the spins started along c. All the others leave it out.", "The hull is built from a list of measured and predicted phases of these elements, in the same method. Most of those were relaxed by a learned potential and then loosely by DFT, which in a few left the potential's cell as it was.", "The energies of the metals with a U, and of O₂, F₂ and Cl₂, each have a shift that is fitted to measured formation enthalpies.", "A label such as O1 counts that element's sites, in the structure's order.", "The formation energy is relative to Cr's fitted energy, bcc Ta and O₂'s fitted energy.", "The relaxed crystal is itself among the listed phases, one from the Materials Project.", "Its gap is called direct or indirect in the zone of the magnetic cell, which is twice as large as the crystal's primitive cell and folds its bands.", "In our tests on oxides, the gap in r²SCAN with a U missed measured ones by 0.5 eV on average, and was about as often too wide as too narrow.", "r²SCAN+U can choose the wrong magnetic order, or give one to a crystal that really has none."], "structure": {"cell": {"a": 6.583, "c": 6.034}, "sites": [["Cr", "4a", 0, 0, 0], ["Ta", "4a", 0, 0, 0.4897], ["O", "8b", 0, 0.1958, 0.7503], ["O", "8b", 0, 0.1982, 0.2559]], "relaxed_in": "r²SCAN+U (U = 1 eV on Cr)", "before_relaxation": {"source": "a calculated one from the Materials Project", "space_group": "I4_1md", "cell": {"a": 6.588, "c": 6.028}, "sites": [["Cr", "4a", 0, 0, 0], ["Ta", "4a", 0, 0, 0.4898], ["O", "8b", 0, 0.1957, 0.7507], ["O", "8b", 0, 0.1988, 0.2551]]}}, "values": {"formation_energy_eV_per_atom": -2.875, "energy_above_hull_meV_per_atom": 0, "band_gap_eV": 2.64, "gap_is_direct": false, "least_direct_gap_eV": 2.66, "density_g_per_cm3": 7.54, "volume_Å3_per_atom": 10.9, "magnetic_order": "antiferromagnetic", "kind_of_order_is_decided_in_this_method": true, "net_moment_μB_per_formula_unit": 0.0, "formation_energy_with_spin_orbit_eV_per_atom": -2.873, "band_gap_with_spin_orbit_eV": 2.63, "dimensions_of_bonding": 3, "is_polar": true, "nearest_neighbours_Å": {"Ta–O": 1.92, "Cr–O": 1.98}, "neighbours": {"Cr": "6 O (2 at 1.98, 2 at 1.99 and 2 at 2.02 Å) [CrO₆ octahedron, angles 80 to 99°]", "Ta": "6 O (2 at 1.92, 2 at 2.00 and 2 at 2.03 Å) [TaO₆ octahedron, angles 79 to 98°]", "O1": "1 Cr at 1.98 Å and 2 Ta at 2.00 and 2.03 Å", "O2": "1 Ta at 1.92 Å and 2 Cr at 1.99 and 2.02 Å"}, "shortest_distances_of_other_pairs_Å": {"Cr–Ta": 2.95, "Cr–Cr": 3.62, "Ta–Ta": 3.62}, "lowest_mixture_of_other_formulas": [{"formula": "Ta2O5", "space_group": "C2/c", "share_of_atoms": 0.583, "formation_energy_eV_per_atom": -3.196, "structure_is_by_analogy": true}, {"formula": "Cr2O3", "space_group": "R-3c", "share_of_atoms": 0.417, "formation_energy_eV_per_atom": -2.375, "structure_is_from": "the Materials Project"}], "energy_above_that_mixture_meV_per_atom": -21}, "measured": ["Measured on CrTaO4 (alloy, P42/mnm): band gap 2.82 eV (UV-vis diffuse reflectance)."], "notes_on_the_results": {"notes": ["Through its 6 O, Cr shares edges with 2 Ta, and corners with 4 Cr (Cr–O–Cr 129°) and 4 Ta. Through its 6 O, Ta shares edges with 2 Cr, and corners with 4 Cr and 4 Ta (Ta–O–Ta 127°).", "Only estimates put some other structures of this formula higher, so one may still be lower. They rest partly on a stored DFT result in the DFT code's r²SCAN+U+rVV10, shifted by a fit to the scale of the DFT code's r²SCAN+U, and partly on a structure that a learned potential relaxed, and DFT didn't. The nearest are in space groups Cmmm and I-4m2, and are estimated to lie about 15 and 55 meV per atom higher.", "Occupations of the d shells' natural orbitals, out of 1 for each spin, with U = 1 eV on Cr: Cr, majority 0.98 × 2, 0.97, 0.31, 0.29 and minority 0.24, 0.23, 0.09 × 2, 0.07."]}, "run_times": {"relaxation_and_ground_state": ["r²SCAN+U single point, 12 runs: from 5 s (12 atoms, 45 k-points, spin-polarised, light settings) to 87 s (24 atoms, 180 k-points, spin-polarised) on 4 vCPUs, summing to 4.1 min.", "r²SCAN+U single point (48 atoms, 16 k-points, spin-polarised, light settings): 27 s on 16 vCPUs (Intel Xeon).", "r²SCAN+U relaxation (12 atoms, 4×4×4 k-mesh, spin-polarised, 6 steps): 10 s on 16 vCPUs (Intel Xeon).", "r²SCAN+U single point with band energies, 3 runs (24 atoms, spin-polarised): from 13 s (30 k-points, bands at 15 k-points) to 35 s (180 k-points, bands at 88 k-points) on 16 vCPUs (AMD EPYC), summing to 71 s.", "r²SCAN+U single point with band energies (24 atoms, 180 k-points, bands at 17 k-points, spin-polarised): 4 s on one H100 GPU.", "r²SCAN+U+SOC single point with band energies (24 atoms, 30 k-points, bands at 15 k-points): 90 s on 16 vCPUs (AMD EPYC).", "Together these used 69 vCPU-minutes and 4 s of an H100."]}}